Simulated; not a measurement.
{"formula": "YPd2Zn3", "space_group": "P6/mmm", "property": "Bader charges", "method": {"name": "r²SCAN, with Bader's analysis of the density", "program": "our DFT code", "known_error": "In our tests on over 100 crystals, our DFT code's and VASP's mean charges of an element differed by 0.01 e in the median, and by about 0.3 e at most, in perchlorates, where our DFT code's match a calculation with all the electrons."}, "notes": ["A Bader charge is not an oxidation state: in a salt it's usually smaller, and in an alloy it also counts how the atoms share the space.", "Our own script averages the atoms' charges, and gives any maximum of the density on a bond between two like atoms of a non-metal or metalloid to those atoms.", "Electrons between the atoms, as in an electride, count as an atom's unless the density has a maximum there."], "values": {"mean_charges_e": {"Y": 1.75, "Pd": -0.88, "Zn": 0.0}, "mean_basin_volumes_Å3": {"Y": 16.1, "Pd": 19.6, "Zn": 15.4}}, "structure": {"cell": {"a": 5.218, "c": 4.302}, "sites": [["Y", "1a", 0, 0, 0], ["Pd", "2c", "1/3", "2/3", 0], ["Zn", "3g", 0.5, 0, 0.5]], "relaxed_in": "r²SCAN", "starting_structure": "a calculated one from the Open Quantum Materials Database"}, "ground_state": {"method": "r²SCAN", "program": "our DFT code", "energy_above_hull_meV_per_atom": 0, "magnetic_order": "none"}, "run_times": {"this_property": ["Our DFT code, r²SCAN single point with Bader charges (6 atoms, 1,200 k-points): 16 s on 4 vCPUs (AMD EPYC)."]}}